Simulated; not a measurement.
{"formula": "Li2SO4·H2O", "space_group": "P2_1", "property": "phonon spectrum", "method": {"name": "harmonic phonons by finite displacements in r²SCAN", "program": "The DFT code for the forces and phonopy 4.13 for the interpolation, with our own scripts for the force constants and sums", "known_error": "In our tests of r²SCAN on insulators without moments, the highest optical frequency at Γ, without any longitudinal shift, was typically 1.3% from the measured one (91 crystals) and the entropy at 298 K 1.2% (62), with nine in ten within about 6 and 4%, but one soft polar mode was 30% too low."}, "notes": ["The force constants are from frozen waves at 8 distinct wavevectors, on a superlattice that is at least 9 Å across.", "The LO–TO splitting is from Born charges and ε∞ found by perturbation theory with r²SCAN.", "The optical frequencies at Γ are without the shift of the longitudinal modes.", "On a superlattice under 10 Å across the displacements may be off by 5% or more, since it has few of the long waves on which they rest.", "The sums over the modes are given whether or not the crystal survives to each temperature, and leave out anharmonicity and thermal expansion.", "An instability between the calculated wavevectors could be missed, as could a weak one to a uniform strain.", "The Debye temperature is that of a Debye spectrum with the same mean frequency, and can lie far from the usual one, which rests on the sound waves.", "The dispersion's lines are in the reciprocal axes of the conventional cell, and run from Γ up to the wave that doubles the primitive cell. A point with * is interpolated, which is least sure for the lowest branches, and can make a real mode imaginary. At ζ = 0 the longitudinal modes have their shift for that direction. On a superlattice under 10 Å across, a low mode with * can be off by half or more, as one was in our test of HfVGe.", "Wavevectors q are in the reciprocal axes of the conventional cell.", "The remaining notes are on the crystal's structure and ground state.", "The gap in r²SCAN is typically 20 to 30% too narrow, by our tests."], "structure": {"cell": {"a": 5.457, "b": 4.822, "c": 8.134, "beta": 107.04}, "sites": [["Li", "2a", 0.0593, 0, 0.3953], ["Li", "2a", 0.1958, 0.51, 0.0067], ["H", "2a", 0.4714, 0.8897, 0.3152], ["H", "2a", 0.4926, 0.633, 0.5489], ["S", "2a", 0.2088, 0.0125, 0.7918], ["O", "2a", 0.0649, 0.1243, 0.6209], ["O", "2a", 0.1025, 0.1336, 0.9241], ["O", "2a", 0.1759, 0.707, 0.7899], ["O", "2a", 0.4136, 0.9631, 0.4088], ["O", "2a", 0.481, 0.0868, 0.8289]], "relaxed_in": "r²SCAN", "starting_structure": "a measured one from the Crystallography Open Database"}, "values": {"has_imaginary_modes": false, "highest_frequency_cm-1": 3663, "optical_frequencies_at_gamma_cm-1": [75, 88, 99, 121, 133, 139, 148, 152, 158, 170, 190, 199, 213, 222, 259, 336, 370, 381, 383, 392, 402, 403, 425, 425, 441, 455, 476, 481, 498, 501, 503, 520, 583, 610, 617, 632, 640, 644, 649, 652, 671, 748, 820, 1002, 1006, 1098, 1100, 1113, 1146, 1152, 1178, 1589, 1602, 3515, 3592, 3635, 3646], "highest_longitudinal_frequency_at_gamma_cm-1": 3663, "frequencies_at_zone_boundary_cm-1": {"q = (0, 0, 1/2)": [52, 69, 69, 72, 97, 98, 107, 118, 131, 144, 153, 155, 170, 174, 205, 215, 230, 250, 346, 368, 374, 394, 399, 401, 406, 420, 433, 437, 472, 473, 495, 496, 504, 520, 522, 587, 616, 620, 632, 641, 643, 652, 655, 695, 750, 826, 1004, 1004, 1105, 1109, 1148, 1148, 1175, 1186, 1590, 1603, 3515, 3593, 3645, 3648], "q = (1/2, 0, 0)": [55, 76, 88, 94, 105, 106, 118, 126, 128, 139, 158, 169, 184, 184, 204, 208, 215, 265, 345, 371, 379, 386, 388, 395, 409, 424, 430, 442, 446, 489, 492, 498, 503, 517, 539, 583, 607, 624, 630, 633, 646, 651, 656, 680, 758, 813, 1004, 1006, 1100, 1104, 1114, 1156, 1176, 1220, 1594, 1602, 3515, 3597, 3633, 3648], "q = (1/2, 0, 1/2)": [67, 72, 77, 84, 88, 113, 116, 132, 136, 143, 147, 158, 179, 197, 210, 212, 227, 255, 354, 360, 380, 388, 391, 400, 403, 424, 426, 443, 456, 476, 493, 502, 505, 517, 544, 580, 608, 622, 626, 634, 649, 649, 653, 674, 764, 812, 1003, 1006, 1107, 1107, 1113, 1127, 1187, 1221, 1594, 1604, 3515, 3598, 3636, 3646], "q = (0, 1/2, 0)": [72, 72, 92, 92, 112, 112, 123, 123, 137, 137, 158, 158, 179, 179, 190, 190, 207, 207, 369, 369, 372, 372, 407, 407, 426, 426, 451, 451, 476, 476, 480, 480, 511, 511, 550, 550, 621, 621, 640, 640, 659, 659, 718, 718, 732, 732, 1005, 1005, 1129, 1129, 1140, 1140, 1175, 1175, 1604, 1604, 3561, 3561, 3647, 3647], "q = (0, 1/2, 1/2)": [75, 75, 88, 88, 107, 107, 123, 123, 138, 138, 156, 156, 181, 181, 189, 189, 214, 214, 359, 359, 386, 386, 405, 405, 420, 420, 446, 446, 474, 474, 487, 487, 510, 510, 542, 542, 624, 624, 647, 647, 656, 656, 718, 718, 734, 734, 1005, 1005, 1121, 1121, 1139, 1139, 1180, 1180, 1604, 1604, 3562, 3562, 3645, 3645], "q = (1/2, 1/2, 0)": [86, 86, 105, 105, 121, 121, 123, 123, 137, 137, 154, 154, 178, 178, 191, 191, 223, 223, 360, 360, 372, 372, 403, 403, 432, 432, 441, 441, 482, 482, 489, 489, 510, 510, 542, 542, 622, 622, 643, 643, 654, 654, 702, 702, 739, 739, 1006, 1006, 1128, 1128, 1136, 1136, 1185, 1185, 1603, 1603, 3561, 3561, 3644, 3644], "q = (1/2, 1/2, 1/2)": [86, 86, 105, 105, 118, 118, 124, 124, 136, 136, 161, 161, 173, 173, 186, 186, 226, 226, 356, 356, 378, 378, 396, 396, 431, 431, 454, 454, 480, 480, 492, 492, 505, 505, 540, 540, 620, 620, 638, 638, 659, 659, 701, 701, 742, 742, 1006, 1006, 1123, 1123, 1148, 1148, 1179, 1179, 1603, 1603, 3561, 3561, 3643, 3643]}, "dispersion_cm-1": {"(ζ, 0, 0)": {"ζ = 0": [0, 0, 0, 75, 89, 99, 121, 133, 139, 150, 152, 161, 170, 190, 202, 213, 222, 260, 336, 377, 381, 389, 392, 403, 407, 425, 425, 441, 464, 476, 482, 498, 501, 520, 553, 583, 617, 631, 632, 640, 644, 649, 652, 683, 748, 821, 1002, 1006, 1099, 1100, 1119, 1146, 1178, 1222, 1595, 1602, 3515, 3597, 3635, 3646], "ζ = 1/4*": [40, 50, 72, 88, 89, 110, 118, 124, 131, 149, 152, 167, 170, 182, 207, 212, 221, 263, 340, 375, 379, 388, 391, 400, 408, 418, 433, 439, 455, 481, 487, 500, 500, 521, 544, 583, 614, 622, 632, 638, 642, 650, 659, 681, 753, 816, 1003, 1006, 1099, 1102, 1117, 1158, 1171, 1221, 1595, 1602, 3515, 3597, 3634, 3647], "ζ = 1/2": [55, 76, 88, 94, 105, 106, 118, 126, 128, 139, 158, 169, 184, 184, 204, 208, 215, 265, 345, 371, 379, 386, 388, 395, 409, 424, 430, 442, 446, 489, 492, 498, 503, 517, 539, 583, 607, 624, 630, 633, 646, 651, 656, 680, 758, 813, 1004, 1006, 1100, 1104, 1114, 1156, 1176, 1220, 1594, 1602, 3515, 3597, 3633, 3648]}, "(0, ζ, 0)": {"ζ = 0": [0, 0, 0, 82, 88, 99, 121, 134, 141, 148, 154, 158, 180, 195, 199, 213, 222, 259, 339, 370, 382, 383, 402, 403, 421, 425, 438, 447, 455, 480, 481, 499, 503, 518, 520, 610, 617, 618, 632, 644, 648, 652, 671, 673, 749, 820, 1002, 1006, 1098, 1113, 1143, 1152, 1175, 1189, 1589, 1603, 3521, 3592, 3635, 3663], "ζ = 1/4*": [44, 65, 80, 85, 88, 107, 118, 128, 141, 150, 153, 157, 168, 186, 197, 208, 209, 231, 359, 368, 380, 385, 394, 403, 418, 438, 444, 454, 455, 473, 484, 498, 503, 516, 525, 591, 616, 625, 634, 634, 649, 655, 680, 703, 744, 790, 1003, 1006, 1107, 1126, 1140, 1157, 1162, 1187, 1595, 1605, 3533, 3585, 3637, 3658], "ζ = 1/2": [72, 72, 92, 92, 112, 112, 123, 123, 137, 137, 158, 158, 179, 179, 190, 190, 207, 207, 369, 369, 372, 372, 407, 407, 426, 426, 451, 451, 476, 476, 480, 480, 511, 511, 550, 550, 621, 621, 640, 640, 659, 659, 718, 718, 732, 732, 1005, 1005, 1129, 1129, 1140, 1140, 1175, 1175, 1604, 1604, 3561, 3561, 3647, 3647]}, "(0, 0, ζ)": {"ζ = 0": [0, 0, 0, 75, 88, 99, 121, 133, 139, 148, 152, 158, 170, 190, 199, 217, 222, 261, 336, 376, 381, 390, 392, 403, 407, 425, 427, 441, 473, 476, 491, 498, 501, 518, 523, 583, 610, 632, 632, 640, 646, 649, 656, 695, 748, 826, 1002, 1006, 1100, 1113, 1146, 1151, 1178, 1184, 1591, 1602, 3515, 3593, 3646, 3648], "ζ = 1/4*": [31, 40, 55, 79, 83, 100, 113, 131, 138, 144, 152, 158, 169, 182, 202, 215, 226, 256, 340, 374, 376, 390, 397, 403, 407, 421, 432, 439, 472, 474, 493, 497, 502, 520, 523, 585, 612, 627, 632, 641, 643, 652, 655, 695, 749, 826, 1002, 1005, 1102, 1112, 1147, 1150, 1176, 1185, 1590, 1602, 3515, 3593, 3646, 3648], "ζ = 1/2": [52, 69, 69, 72, 97, 98, 107, 118, 131, 144, 153, 155, 170, 174, 205, 215, 230, 250, 346, 368, 374, 394, 399, 401, 406, 420, 433, 437, 472, 473, 495, 496, 504, 520, 522, 587, 616, 620, 632, 641, 643, 652, 655, 695, 750, 826, 1004, 1004, 1105, 1109, 1148, 1148, 1175, 1186, 1590, 1603, 3515, 3593, 3645, 3648]}}, "density_of_states": {"bin_width_cm-1": 200, "percent_of_modes": [25, 14, 22, 16, 1, 13, 1, 1, 2, 0, 0, 0, 0, 0, 0, 0, 0, 3, 3]}, "mean_frequency_cm-1": 731, "mean_frequency_by_element_cm-1": {"Li": 418, "H": 1687, "S": 687, "O": 482}, "debye_temperature_of_the_mean_frequency_K": 1402, "widest_gap_cm-1": 1910, "branch_groups": [{"branches": 18, "range_cm-1": [0, 265], "kinetic_energy_percent": {"O": 78, "S": 11}}, {"branches": 28, "range_cm-1": [336, 826], "kinetic_energy_percent": {"Li": 38, "O": 37, "H": 20}}, {"branches": 2, "range_cm-1": [1002, 1007], "kinetic_energy_percent": {"O": 98}}, {"branches": 6, "range_cm-1": [1098, 1223], "kinetic_energy_percent": {"O": 55, "S": 44}}, {"branches": 2, "range_cm-1": [1589, 1605], "kinetic_energy_percent": {"H": 93}}, {"branches": 2, "range_cm-1": [3515, 3599], "kinetic_energy_percent": {"H": 96}}, {"branches": 2, "range_cm-1": [3633, 3663], "kinetic_energy_percent": {"H": 93}}], "zero_point_energy_meV_per_atom": 135.9, "vibrational_free_energy_meV_per_atom": {"50 K": 136, "100 K": 134, "200 K": 127, "298 K": 115, "600 K": 48, "1000 K": -88}, "vibrational_entropy_J_per_K_mol_atoms": {"50 K": 1.2, "100 K": 4.0, "200 K": 9.8, "298 K": 14.9, "600 K": 27.1, "1000 K": 37.8}, "isochoric_heat_capacity_J_per_K_mol_atoms": {"50 K": 2.6, "100 K": 5.9, "200 K": 11.1, "298 K": 14.6, "600 K": 19.8, "1000 K": 22.0}, "isochoric_specific_heat_at_298_K_J_per_g_K": 1.14, "mean_on_site_force_constant_N_per_m": {"Li": 78, "H": 277, "S": 1275, "O": 414}, "rms_displacement_along_one_axis_at_298_K_Å": {"Li": 0.129, "H": 0.226, "S": 0.099, "O": 0.136}, "rms_displacement_along_one_axis_at_0_K_Å": {"Li": 0.084, "H": 0.156, "S": 0.046, "O": 0.07}, "rms_displacement_by_axis_at_298_K_Å": {"Li": {"a": 0.132, "b": 0.13, "c": 0.126}, "H": {"a": 0.193, "b": 0.251, "c": 0.223}, "S": {"a": 0.104, "b": 0.099, "c": 0.094}, "O": {"a": 0.135, "b": 0.137, "c": 0.133}}}, "measured": ["Measured: heat capacity 36.11 cal/(mol K) for Li2SO4(H2O) (298 K).", "Measured: heat capacity 15.11 J/(K·mol of atoms) (298 K).", "Measured: standard entropy 39.1 cal/(mol K) for Li2SO4(H2O), or 16.4 J/(K·mol of atoms) (298 K).", "Measured: standard entropy 16.36 J/(K·mol of atoms) (298 K).", "Measured: standard entropy 164 J/(mol K) for Li2SO4(H2O) (298.15 K)."], "ground_state": {"method": "r²SCAN", "program": "dft", "energy_above_hull_meV_per_atom": 0, "magnetic_order": "none"}, "notes_on_the_results": {"notes": ["The zone's boundary is listed only where a wave doubles the cell. The softest mode there has 63% of its kinetic energy on O and 28% on S, and moves the atoms mostly along a. O moves furthest."]}, "run_times": {"this_property": ["r²SCAN single point, 61 runs (20 atoms, 64 k-points): 8 to 25 s each on 4 vCPUs (AMD EPYC), summing to 13 min.", "r²SCAN single point, 210 runs (40 atoms, 32 k-points): 6 to 13 s each on 16 vCPUs (AMD EPYC), summing to 34 min.", "r²SCAN DFPT permittivity and Born charges with their ground state (20 atoms, 48 k-points, further k-points of its own for the field's response): 13 s on 16 vCPUs (AMD EPYC).", "phonopy, phonon spectrum and thermal properties from given force constants (20 atoms): 8 s on 4 vCPUs (AMD EPYC).", "phonopy, phonon density of states from given force constants (20 atoms): 4 s on 4 vCPUs (AMD EPYC).", "phonopy, phonon dispersion from given force constants (20 atoms): 3 s on 4 vCPUs (AMD EPYC).", "Together these used 10 vCPU-hours."]}}